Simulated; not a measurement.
{"formula": "RbMg2PuCl8", "space_group": "P-1", "property": "relaxed structure and formation energy", "method": {"name": "r²SCAN+rVV10", "program": "dft", "known_error": "On compounds of Pa to Cm in our tests, with or without rVV10, it missed over 50 measured formation enthalpies by 0.07 to 0.08 eV per atom and 147 volumes by 2.2% on average."}, "notes": ["A learned potential took the relaxation's first steps, and DFT finished it. No distortion of lower symmetry was looked for, except any that an order of spins or orbitals brings, so the crystal may be unstable against one.", "The values with spin–orbit coupling rest on a further run, with no atom moved and the spins started along c. All the others leave it out. With Pa to Cm we haven't tested the coupling's effect on the formation energy against measurement, and it can differ much between functionals and between programs.", "The hull is built from a list of measured and predicted phases of these elements, in the same method. Most of those were relaxed by a learned potential and then loosely by DFT, which in a few left the potential's cell as it was.", "In our tests the cohesive energies of Th to Cm missed by up to 1 eV per atom.", "The density takes Pu's mass number as 244.", "A label such as Cl1 counts that element's sites, in the structure's order.", "The formation energy is relative to bcc Rb, hcp Mg, distorted δ-Pu (not its usual form, antiferromagnetic in r²SCAN+rVV10, unlike the real metal) and Cl₂ molecules.", "Our list of phases has no other structure of this formula, so none was compared.", "A partly filled 5f shell has several states in r²SCAN, and a calculation can end in one that is up to 0.1 eV per atom above the lowest, with another gap and another ranking of the magnetic orders.", "The moments on plutonium are the spins alone, without the orbital moment, which opposes the spin and is usually as large or larger. The real moments on plutonium, and their order, may be quite different, or they may vanish. With five 5f electrons plutonium's real moment is about 1 μB at most, and with six it is zero, so a larger spin here doesn't mean a larger real moment.", "Plutonium has no stable isotope, so this crystal is radioactive.", "With spin–orbit coupling a gap in r²SCAN+rVV10 is usually too narrow, so it needn't be nearer the real one than the gap without.", "r²SCAN+rVV10 can choose the wrong magnetic order, or give one to a crystal that really has none."], "caution": "Some of these results are doubtful; see the notes after them.", "values": {"formation_energy_eV_per_atom": -2.252, "energy_above_hull_meV_per_atom": 105, "cohesive_energy_eV_per_atom": 3.81, "band_gap_eV": 0.99, "gap_is_direct": true, "least_direct_gap_eV": 0.99, "density_g_per_cm3": 3.25, "volume_Å3_per_atom": 28.16, "magnetic_order": "ferromagnetic", "kind_of_order_is_decided_in_this_method": false, "net_moment_μB_per_formula_unit": 5.0, "formation_energy_with_spin_orbit_eV_per_atom": -2.243, "band_gap_with_spin_orbit_eV": 0.87, "dimensions_of_bonding": 3, "is_polar": false, "nearest_neighbours_Å": {"Mg–Cl": 2.39, "Pu–Cl": 2.69, "Rb–Cl": 3.17}, "neighbours": {"Rb": "8 Cl at 3.17 to 3.79 Å", "Mg": "5 Cl at 2.39 to 2.52 Å [distorted MgCl₅ trigonal bipyramid]", "Pu": "6 Cl (2 at 2.69, 2 at 2.72 and 2 at 2.77 Å) [PuCl₆ octahedron, angles 84 to 96°]", "Cl1 and Cl2": "1 Mg at 2.42 to 2.44 Å, 1 Pu at 2.72 to 2.77 Å and 1 Rb at 3.17 to 3.37 Å", "Cl3": "1 Mg at 2.46 Å and 1 Pu at 2.69 Å", "Cl4": "2 Mg at 2.39 and 2.52 Å (96° apart) and 2 Rb at 3.40 and 3.79 Å"}, "shortest_distances_of_other_pairs_Å": {"Mg–Mg": 3.66}, "lowest_mixture_of_other_formulas": [{"formula": "RbMgCl3", "space_group": "P6_3/mmc", "share_of_atoms": 0.417, "formation_energy_eV_per_atom": -2.307, "structure_is_from": "the Materials Project"}, {"formula": "PuCl3", "space_group": "P6_3/m", "share_of_atoms": 0.333, "formation_energy_eV_per_atom": -2.514, "structure_is_from": "the Materials Project"}, {"formula": "MgCl2", "space_group": "R-3m", "share_of_atoms": 0.25, "formation_energy_eV_per_atom": -2.229, "structure_is_from": "the Materials Project"}], "energy_above_that_mixture_meV_per_atom": 105}, "structure": {"cell": {"a": 6.179, "b": 6.513, "c": 8.951, "alpha": 74.91, "beta": 78.84, "gamma": 79.49}, "sites": [["Rb", "1a", 0, 0, 0], ["Mg", "2i", 0.4715, 0.46, 0.2126], ["Pu", "1b", 0, 0, 0.5], ["Cl", "2i", 0.1487, 0.6812, 0.7442], ["Cl", "2i", 0.2386, 0.7681, 0.2947], ["Cl", "2i", 0.3215, 0.2442, 0.4683], ["Cl", "2i", 0.401, 0.2719, 0.0344]], "relaxed_in": "r²SCAN+rVV10", "before_relaxation": {"source": "a calculated one from the Alexandria database", "space_group": "P-1", "cell": {"a": 6.527, "b": 6.701, "c": 9.199, "alpha": 76.57, "beta": 77.94, "gamma": 76.87}, "sites": [["Rb", "1a", 0, 0, 0], ["Mg", "2i", 0.4607, 0.4533, 0.2084], ["Pu", "1b", 0, 0, 0.5], ["Cl", "2i", 0.1851, 0.7183, 0.7301], ["Cl", "2i", 0.2386, 0.7717, 0.289], ["Cl", "2i", 0.2921, 0.245, 0.4447], ["Cl", "2i", 0.3685, 0.3085, 0.0199]]}}, "notes_on_the_results": {"notes": ["Through its 5 Cl, Mg shares an edge with 1 Mg, and corners with 3 Pu. Through its 6 Cl, Pu shares corners with 6 Mg. That count leaves out Rb.", "The magnetic order is undecided, since the lowest states are too close to rank with confidence.", "The band gap is direct, at the zone-boundary point k = (0.5, 0.5, 0.5). Both edges of the gap belong to the majority spin. The valence bands are as high at the zone-boundary point k = (0.5, 0, 0.5), to within 0.01 eV. r²SCAN puts the filled 5f levels of plutonium too high and the empty ones too low, so the real gap may be much wider than r²SCAN's, as it was by 1.5 to 2 eV in our tests of three dioxides. Here k is in the reciprocal axes of the conventional cell."]}, "run_times": {"relaxation_and_ground_state": ["The learned potential PET-OMat, first guess at the structure, which DFT may not use (12 atoms): 11 s on 4 vCPUs (AMD EPYC).", "r²SCAN+rVV10 single point, 17 runs (spin-polarised): from 28 s (12 atoms, 48 k-points, light settings) to 5.9 min (24 atoms, 72 k-points) on 16 vCPUs (Intel Xeon), summing to 28 min.", "r²SCAN+rVV10 relaxation, 2 runs (12 atoms, spin-polarised): 3.6 min (72 k-points, 6 steps) and 7.2 min (32 k-points, 11 steps) on 16 vCPUs (Intel Xeon).", "r²SCAN+rVV10 single point with band energies, 3 runs (12 atoms, spin-polarised): from 51 s (45 k-points, bands at 18 k-points) to 3.0 min (144 k-points, bands at 204 k-points) on 16 vCPUs (Intel Xeon), summing to 6.5 min.", "r²SCAN+rVV10+SOC single point with band energies, 2 runs (12 atoms, 45 k-points): 3.9 min (bands at 18 k-points) and 32 min (with a search for the band edges over many further k-points) on 16 vCPUs (Intel Xeon).", "Together these used 22 vCPU-hours."]}}